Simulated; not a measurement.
{"formula": "Ba2SrNp3N8", "space_group": "R3m", "property": "relaxed structure and formation energy", "method": {"name": "r²SCAN", "program": "dft", "known_error": "On compounds of Pa to Cm in our tests, with or without rVV10, it missed over 50 measured formation enthalpies by 0.07 to 0.08 eV per atom and 147 volumes by 2.2% on average."}, "notes": ["A learned potential took the relaxation's first steps, and DFT finished it. No distortion of lower symmetry was looked for, except any that an order of spins or orbitals brings, so the crystal may be unstable against one.", "The values with spin–orbit coupling rest on a further run, with no atom moved and the spins started along c. All the others leave it out. With Pa to Cm we haven't tested the coupling's effect on the formation energy against measurement, and it can differ much between functionals and between programs.", "The hull is built from a list of measured and predicted phases of these elements, in the same method. Most of those were relaxed by a learned potential and then loosely by DFT, which in a few left the potential's cell as it was.", "In our tests the cohesive energies of Th to Cm missed by up to 1 eV per atom.", "A label such as Ba1 counts that element's sites, in the structure's order.", "The formation energy is relative to bcc Ba, fcc Sr (ferromagnetic in r²SCAN, unlike the real metal; the moments lower that metal by about 8 meV per Sr atom), α-Np and N₂ molecules.", "Our list of phases has no other structure of this formula, so none was compared.", "A partly filled 5f shell has several states in r²SCAN, and a calculation can end in one that is up to 0.1 eV per atom above the lowest, with another gap and another ranking of the magnetic orders.", "The moments on neptunium are the spins alone, without the orbital moment, which opposes the spin and is usually as large or larger. The real moments on neptunium, and their order, may be quite different, or they may vanish.", "Neptunium has no stable isotope, so this crystal is radioactive.", "With spin–orbit coupling a gap in r²SCAN is usually too narrow, so it needn't be nearer the real one than the gap without.", "r²SCAN can choose the wrong magnetic order, or give one to a crystal that really has none."], "caution": "Some of these results are doubtful; see the notes after them.", "values": {"formation_energy_eV_per_atom": -1.183, "energy_above_hull_meV_per_atom": 79, "cohesive_energy_eV_per_atom": 5.27, "band_gap_eV": 1.08, "gap_is_direct": false, "least_direct_gap_eV": 1.12, "density_g_per_cm3": 7.43, "volume_Å3_per_atom": 18.91, "magnetic_order": "ferrimagnetic", "kind_of_order_is_decided_in_this_method": false, "net_moment_μB_per_formula_unit": 1.0, "formation_energy_with_spin_orbit_eV_per_atom": -1.233, "band_gap_with_spin_orbit_eV": 0.79, "dimensions_of_bonding": 3, "is_polar": true, "nearest_neighbours_Å": {"Np–N": 2.14, "Sr–N": 2.46, "Ba–N": 2.62}, "neighbours": {"Ba1": "6 N (3 at 2.70 and 3 at 2.73 Å)", "Ba2": "4 N (3 at 2.62 and 1 at 2.96 Å) [BaN₄ tetrahedron, uneven bonds, angles 100 to 118°]", "Sr": "4 N (3 at 2.46 and 1 at 3.35 Å) [SrN₄, with angles of 109 and 110°; 3 more N at 3.68 Å]", "Np": "6 N (4 at 2.14 and 2 at 2.29 Å) and 4 Np at 3.49 Å [NpN₆ octahedron, angles 75 to 105°]", "N1": "3 Np at 2.29 Å and 1 Ba at 2.96 Å", "N2": "3 Np at 2.29 Å and 1 Sr at 3.35 Å", "N3": "2 Np at 2.14 Å (110° apart) and 2 Ba at 2.62 and 2.73 Å", "N4": "2 Np at 2.14 Å (109° apart), 1 Sr at 2.46 Å and 1 Ba at 2.70 Å"}, "shortest_distances_of_other_pairs_Å": {"Ba–Np": 3.73, "Sr–Np": 3.94}, "lowest_mixture_of_other_formulas": [{"formula": "Ba3Np4N9", "space_group": "R-3m", "share_of_atoms": 0.571, "formation_energy_eV_per_atom": -1.346, "structure_is_by_analogy": true}, {"formula": "Sr2Np2N5", "space_group": "Ima2", "share_of_atoms": 0.321, "formation_energy_eV_per_atom": -1.306, "structure_is_from": "Alexandria"}, {"formula": "BaN2", "space_group": "C2/c", "share_of_atoms": 0.107, "formation_energy_eV_per_atom": -0.68, "structure_is_from": "the Materials Project"}], "energy_above_that_mixture_meV_per_atom": 79}, "structure": {"cell": {"a": 6.98, "c": 18.826}, "sites": [["Ba", "3a", 0, 0, 0], ["Ba", "3a", 0, 0, 0.3812], ["Sr", "3a", 0, 0, 0.5976], ["Np", "9b", 0.1666, 0.8334, 0.8333], ["N", "3a", 0, 0, 0.2241], ["N", "3a", 0, 0, 0.7754], ["N", "9b", 0.1413, 0.8587, 0.1129], ["N", "9b", 0.1928, 0.8072, 0.5551]], "relaxed_in": "r²SCAN", "before_relaxation": {"source": "a calculated one from the Alexandria database", "space_group": "R3m", "cell": {"a": 7.011, "c": 19.034}, "sites": [["Ba", "3a", 0, 0, 0], ["Ba", "3a", 0, 0, 0.3788], ["Sr", "3a", 0, 0, 0.5912], ["Np", "9b", 0.1663, 0.8337, 0.833], ["N", "3a", 0, 0, 0.2224], ["N", "3a", 0, 0, 0.7775], ["N", "9b", 0.1423, 0.8577, 0.1131], ["N", "9b", 0.1936, 0.8064, 0.5549]]}}, "notes_on_the_results": {"notes": ["Through its 6 N, Ba1 shares edges with 6 Np, and corners with 3 Ba (Ba–N–Ba 101°) and 3 Sr. Through its 4 N, Ba2 shares corners with 3 Ba (Ba–N–Ba 101°) and 9 Np. Through its 4 N, Sr shares corners with 3 Ba and 9 Np. Through its 6 N, Np shares edges with 2 Ba and 4 Np, and corners with 3 Ba and 3 Sr.", "The magnetic order is undecided, since the lowest states are too close to rank with confidence.", "The band gap is indirect, from a point near k = (0.22, 0.33, 0.89) to the zone-boundary point k = (0, 0.5, 1). Both edges of the gap belong to the majority spin. The least direct gap within one spin lies at the zone-boundary point k = (0.5, 0, 0.5). r²SCAN puts the filled 5f levels of neptunium too high and the empty ones too low, so the real gap may be much wider than r²SCAN's. Here k is in the reciprocal axes of the conventional cell."]}, "run_times": {"relaxation_and_ground_state": ["The learned potential PET-OMat, first guess at the structure, which DFT may not use (14 atoms): 10 s on 4 vCPUs (AMD EPYC).", "r²SCAN single point, 12 runs: from 16 s (14 atoms, 3×3×3 k-mesh, light settings) to 2.1 min (28 atoms, 16 k-points, spin-polarised, light settings) on 4 vCPUs, summing to 10 min.", "r²SCAN single point, 12 runs (spin-polarised): from 38 s (14 atoms, 3×3×3 k-mesh, light settings) to 2.4 min (28 atoms, 16 k-points, light settings) on 16 vCPUs (Intel Xeon), summing to 18 min.", "r²SCAN relaxation (14 atoms, 50 k-points, spin-polarised, 8 steps): 77 s on 16 vCPUs (Intel Xeon).", "r²SCAN single point with band energies, 2 runs (14 atoms, 162 k-points, spin-polarised): 2.2 min (bands at 38 k-points) and 2.8 min (bands at 71 k-points) on 16 vCPUs (Intel Xeon).", "r²SCAN single point with band energies (14 atoms, 3×3×3 k-mesh, bands at 14 k-points, spin-polarised): 2.0 min on 4 vCPUs (Intel Xeon).", "r²SCAN+SOC single point with band energies, 2 runs (14 atoms, 3×3×3 k-mesh): 3.0 min (bands at 14 k-points) and 13 min (with a search for the band edges over many further k-points) on 16 vCPUs (Intel Xeon).", "Together these used 12 vCPU-hours."]}}